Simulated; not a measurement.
{"formula": "Ba2AgInO4", "space_group": "P4/mmm", "property": "quasiparticle band gap", "method": {"name": "G₀W₀ from r²SCAN, without phonons or spin–orbit coupling, but for the values that name the coupling", "program": "dft", "known_error": "In our tests on 16 compounds of silver, whose filled d levels lie near the valence top, G₀W₀ from r²SCAN was 0.2 eV narrower than the measured gap on average."}, "notes": ["For the gap with spin–orbit coupling, each band edge is moved as the coupling moves it in r²SCAN.", "Excitons absorb light below this gap: by some tens of meV in a covalent semiconductor, by up to several tenths of an eV in an oxide, and by 1 to 4 eV where molecular ions or separate groups, such as NO₂⁻ or VO₄³⁻, hold them.", "The DFT code gives the quasiparticle levels, and our own scripts extrapolate them in plane waves and k-points and interpolate them onto a denser mesh of k-points."], "caution": "Some of these results are doubtful; see the notes after them.", "values": {"band_gap_eV": 3.03, "gap_type": "indirect", "valence_top_at": "M", "conduction_bottom_at": "Γ", "least_direct_gap_eV": 3.51, "least_direct_gap_at": "Γ", "numerical_error_eV": 0.09, "quasiparticle_weight_at_valence_top": 0.77, "quasiparticle_weight_at_conduction_bottom": 0.81, "gap_between_the_same_states_in_r²SCAN_eV": 1.69, "gap_between_the_same_states_with_bare_exchange_eV": 9.6, "band_gap_with_spin_orbit_eV": 3.03, "least_direct_gap_with_spin_orbit_eV": 3.46}, "structure": {"cell": {"a": 4.161, "c": 8.592}, "sites": [["Ag", "1a", 0, 0, 0], ["Ba", "2h", 0.5, 0.5, 0.2795], ["In", "1b", 0, 0, 0.5], ["O", "2e", 0, 0.5, 0.5], ["O", "2g", 0, 0, 0.2347]], "relaxed_in": "r²SCAN", "starting_structure": "a calculated one, made by putting other elements into a structure from the Materials Project or the Crystallography Open Database and relaxing it with the learned potential PET-OMat"}, "ground_state": {"method": "r²SCAN", "program": "dft", "energy_above_hull_meV_per_atom": 14, "band_gap_eV": 1.69, "magnetic_order": "none"}, "notes_on_the_results": {"notes": ["In r²SCAN the valence-band top is at A, where G₀W₀'s band is too near its own top to tell which is higher.", "On 64 k-points, with the screening and the empty bands cut off at 100 eV, G₀W₀'s gap is an unconverged 2.53 eV. Extrapolating the mesh, from 16 and 64 points, changes that by 0.00 eV. Extrapolating the basis, by runs with harder PAW files and cutoffs of up to 260 eV on a coarser mesh, and by a remainder that is fitted to higher cutoffs in small cells, changes it by +0.49 eV. The numerical error is about ±0.09 eV, mostly from the basis.", "Spin–orbit coupling changes r²SCAN's gap by under 0.02 eV."]}, "run_times": {"this_property": ["G₀W₀@r²SCAN quasiparticle energies with their ground state, 6 runs (8 atoms): from 13 s (16 k-points, 376 bands, 100 eV screening cutoff) to 61 s (4 k-points, 1,458 bands, 260 eV screening cutoff) on 4 vCPUs (Intel Xeon), summing to 3.5 min.", "r²SCAN single point with band energies (8 atoms, 64 k-points, bands at 6 k-points): 7 s on 4 vCPUs (Intel Xeon).", "r²SCAN+SOC single point with band energies (8 atoms, 64 k-points, with a search for the band edges over many further k-points): 13 s on 4 vCPUs (AMD EPYC 9R45).", "Together these used 16 vCPU-minutes."]}}